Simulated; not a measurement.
{"formula": "La2Ru12As7", "space_group": "P-6", "property": "plasma frequency and Fermi velocity", "method": {"name": "r²SCAN", "program": "The DFT code and BoltzTraP2 26.3.1", "known_error": "In our tests on 28 metals, its plasma frequencies missed the measured ones by 13% in the median and were mostly too high, most of all in the magnets Fe and FeSn, at 1.7 and 2.6 times the measured."}, "notes": ["BoltzTraP2 interpolated the bands from 216 irreducible k-points. The sums over the Fermi surface are at 300 K, without spin–orbit coupling. The plasma frequency is Drude's, unscreened. All electrons are taken to have one mean free path λ, which isn't calculated. Correlations that make electrons heavier are left out."], "values": {"plasma_frequency_eV": 1.73, "rms_fermi_velocity_1e5_m_per_s": 2.04, "resistivity_times_mean_free_path_1e-16_ohm_m2": 36.2, "lowest_plasma_frequency_eV": 1.1, "highest_plasma_frequency_eV": 2.56, "resistivity_times_mean_free_path_along_best_axis_1e-16_ohm_m2": 17.6, "resistivity_times_mean_free_path_along_worst_axis_1e-16_ohm_m2": 76.3}, "structure": {"cell": {"a": 9.76, "c": 4.044}, "sites": [["La", "1a", 0, 0, 0], ["La", "1d", "1/3", "2/3", 0.5], ["Ru", "3j", 0.0903, 0.3939, 0], ["Ru", "3j", 0.3944, 0.2174, 0], ["Ru", "3k", 0.0525, 0.7698, 0.5], ["Ru", "3k", 0.552, 0.1258, 0.5], ["As", "1e", "2/3", "1/3", 0], ["As", "3j", 0.0818, 0.6374, 0], ["As", "3k", 0.2702, 0.0458, 0.5]], "relaxed_in": "r²SCAN", "starting_structure": "a calculated one from the Alexandria database"}, "ground_state": {"method": "r²SCAN", "program": "dft", "energy_above_hull_meV_per_atom": 47, "magnetic_order": "none"}, "notes_on_the_results": {"notes": ["The plasma frequency is 1.10 eV in the ab plane and 2.56 along c, with a root mean square of 1.73. On their own k-mesh, these sums have 0.44 states per eV and atom at the Fermi level.", "The resistivity times λ is 76.3 × 10⁻¹⁶ Ω m² in the ab plane and 17.6 along c, with a harmonic mean of 36.2."]}, "run_times": {"this_property": ["r²SCAN single point with band energies, 5 runs (21 atoms, 160 k-points): from 18 s (bands at 35 k-points) to 3.0 min (bands at 320 k-points) on 16 vCPUs (Intel Xeon), summing to 7.2 min.", "BoltzTraP2, band interpolation and Boltzmann transport, 3 runs (21 atoms): from 5 s (12 bands, 81 irreducible k-points) to 7 s (11 bands, 35 irreducible k-points) on 4 vCPUs (AMD EPYC), summing to 17 s.", "Together these used 1.9 vCPU-hours."]}}